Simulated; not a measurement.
{"material": "amorphous Hf₅₄Sc₄₆ oxide", "nominal_atomic_percent": {"Hf": 19.49, "O": 63.9, "Sc": 16.61}, "how_its_cells_were_made": "The learned potential PET-MAD-S 1.6 cooled 6 melts of about 97 atoms (starting temperature 4100 to 4500 K) at 89 to 290 K/ps, with its pressure corrected to DFT's, to 45% of their starting temperature, and then to 300 K in a few ps. VASP, in r²SCAN+rVV10 without spin, then relaxed each glass's atoms and volume at 0 K. Springs kept the hot anions from pairing. So fast a quench leaves more disorder than a real glass has, and the composition may really crystallise or unmix.", "cells": 6, "density": {"method": "The volume that VASP's r²SCAN+rVV10 gave after the learned potential's quench.", "known_error": "It was 4% from the measured density (root mean square) in 45 oxide glasses and dense films.", "g_per_cm3": 7.22}, "thermal_conductivity": {"method": "Calculated by the harmonic theory of Allen and Feldman, in r²SCAN+rVV10 without spin, by our plane-wave PAW DFT code. That relaxed each cell's atoms again at its volume, to 0.003 eV/Å, and found its force constants by perturbation theory, at 500 eV and Γ. They were interpolated to 4×4×4 wavevectors, with the long-ranged forces of the Born charges. A mode's diffusivity sums its couplings to the others by the heat flux, and we gave that sum's delta function a Gaussian's standard deviation of 1.2 meV, which is four spacings of the lower half of the modes. The modes have Bose–Einstein statistics, and the structure is frozen at every temperature. Anharmonicity, the long free paths of sound waves, any electrons' heat and a film's interfaces are left out.", "known_error": "It usually reads low, and it failed its check on films. For about 55 bulk oxide glasses at room temperature, it gave a median 0.8 of the measured value, and 0.65 to 1.1 for eight in ten. About a quarter of those were measured as diffusivities, which we multiplied by our own heat capacities. For 19 oxide and nitride films the median was 0.8 too, but that range was 0.5 to 1.6, and it predicted the changes between one laboratory's films no better than assuming none. In–Zn and In–Ga–Zn oxides read 0.45 to 0.75, and no oxide of Hf or Zr could be checked. Other temperatures are nearly unchecked, and the cold values can be much lower still, as Si₃N₄'s was at 100 K.", "numerical_tests": "In tests on three to fourteen oxide cells each, other k-points, a higher cutoff or HSE06 moved the value at 300 K by under 2%. Twice the atoms moved Al₂O₃'s by 2%, and SiO₂'s by −1 ± 8%. VASP's force constants, with our own sum, agreed within 3% in two cells.", "cautions": ["Some of these results are doubtful; see the notes after them."], "at_300_k_w_per_m_k": 0.901, "its_standard_error_over_the_cells": 0.03, "by_cell_at_300_k_w_per_m_k": {"1": 0.821, "2": 0.834, "3": 0.945, "4": 0.858, "5": 0.932, "6": 1.02}, "thermal_diffusivity_at_300_k_mm2_per_s": 0.347, "by_temperature_w_per_m_k": {"100 K": 0.411, "150 K": 0.596, "200 K": 0.734, "250 K": 0.832, "300 K": 0.901, "400 K": 0.986, "500 K": 1.03, "600 K": 1.06}, "notes_on_the_results": {"cautions": ["In cell 6, the Bragg reflections are near or over our limit for a glass, so there may be some crystalline order."]}}, "minimum_thermal_conductivity": {"method": "Cahill and Pohl's formula, for comparison, with the speeds of sound from Voigt's averages of VASP's r²SCAN+rVV10 elastic constants. For those a learned potential proposed how the ions follow a strain.", "known_error": "For about 75 oxides and nitrides, the value at 300 K was a median 1.0 times the measured one, and 0.7 to 1.6 for eight in ten. Such cells' Young's moduli average about a fifth under the measured ones, so the speeds are probably a tenth low.", "longitudinal_and_transverse_speeds_km_per_s": [5.49, 2.91], "at_300_k_w_per_m_k": 1.0, "at_high_temperature_w_per_m_k": 1.2}, "thermodynamics": {"method": "Our harmonic sums over the same r²SCAN+rVV10 modes of our DFT code, at constant volume.", "known_error": "They weren't checked against measurements. They leave out anharmonicity, expansion, the glass transition and the configurational entropy.", "heat_capacity_j_per_g_k": {"100 K": 0.14, "150 K": 0.218, "200 K": 0.28, "250 K": 0.326, "300 K": 0.359, "400 K": 0.401, "500 K": 0.424, "600 K": 0.438}, "vibrational_entropy_at_300_k_j_per_k_and_mole_of_atoms": 19.1, "zero_point_energy_mev_per_atom": 68.1}, "vibrations": {"method": "Our sums over the same harmonic r²SCAN+rVV10 modes and Allen–Feldman diffusivities of our DFT code, with the cells pooled. A participation ratio is 1 where all atoms share a mode's energy equally.", "known_error": "They weren't checked against measurements. In four cells of various glasses, VASP's wavenumbers agreed within about 5 cm⁻¹ (root mean square). So small a cell describes the lowest band poorly, and overstates a localised mode's participation ratio.", "columns": ["per cent of the modes", "their mean diffusivity in mm²/s", "per cent of the conductivity at 300 K", "their mean participation ratio at Γ", "per cent of the infrared intensity at Γ, by the Born charges of every cell"], "by_wavenumber_per_cm": {"0 to 50": [1.3, 0.947, 4.7, 0.16, 0.1], "50 to 100": [6.6, 0.508, 12.5, 0.21, 0.8], "100 to 150": [8.9, 0.378, 12.5, 0.24, 1.2], "150 to 200": [8.3, 0.362, 10.8, 0.34, 3.1], "200 to 250": [7.9, 0.334, 9.1, 0.38, 7.2], "250 to 300": [7.9, 0.324, 8.5, 0.39, 11.5], "300 to 350": [8.5, 0.322, 8.6, 0.4, 17.2], "350 to 400": [8.6, 0.326, 8.2, 0.39, 15.9], "400 to 450": [8.0, 0.312, 6.8, 0.39, 12.5], "450 to 500": [7.6, 0.299, 5.7, 0.37, 10.6], "500 to 550": [6.5, 0.289, 4.4, 0.34, 7.9], "550 to 600": [5.7, 0.27, 3.2, 0.31, 4.7], "600 to 650": [4.2, 0.244, 2.0, 0.29, 3.0], "650 to 700": [3.8, 0.253, 1.6, 0.27, 1.8], "700 to 750": [3.1, 0.23, 1.1, 0.23, 1.2], "750 to 800": [2.1, 0.128, 0.4, 0.13, 0.8], "800 to 850": [0.9, 0.083, 0.1, 0.06, 0.6]}}, "dielectric_response": {"method": "Perturbation theory in r²SCAN+rVV10 by our DFT code, on a shifted 2×2×2 mesh, with the ions' part from the harmonic modes at Γ. One soft mode can dominate that part in a cell, so these are medians over every cell.", "known_error": "These weren't themselves checked against measurements. In 356 oxide cells both constants were a median 2% above those of a method in VASP, whose static constant erred by about 25% against measured oxides. That one was 1.6 to 1.8 times too high for five of nine films with much La or Zr, and only 0.4 to 0.6 of the four highest measured constants, those of Nb₂O₅, SrTa₂O₆, LaLuO₃ and a bismuth borate.", "electronic_dielectric_constant": 4.37, "static_dielectric_constant": 21.3, "mean_born_charges_e": {"Hf": 4.98, "O": -2.5, "Sc": 3.8}}, "notes_on_the_results": {"remarks": ["2 of the 6 melts showed Bragg peaks at first, and ended amorphous only when cooled again, faster."]}, "run_times": ["r²SCAN+rVV10 relaxation, perturbation theory with a field and Allen–Feldman sums in our DFT code, 6 runs (97 atoms): 560 to 720 s each on 16 vCPUs (AMD EPYC)."]}